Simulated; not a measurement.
{"formula": "NaSbO3", "space_group": "Pnma", "property": "lattice thermal conductivity", "of": {"temperature_K": 600}, "method": {"name": "the phonons' Boltzmann equation with three-phonon, four-phonon and isotope scattering, and wave-like tunnelling between branches, on forces from r²SCAN", "program": "The DFT code, phono3py 4.13 and FourPhonon 1.3, with our own scripts for the force constants", "known_error": "In our test of r²SCAN near 300 K on 44 crystals that are bonded in three dimensions, it lay typically 13% above single crystals' measured values and 50% above polycrystals', and one in ten was off by a factor of 2."}, "notes": ["The conductivity is a mean over directions, for the perfect lattice as it is at 0 K, whether or not that survives to this temperature.", "The force constants were fitted to the forces in 70 randomly displaced supercells, with Born charges found by perturbation theory with r²SCAN.", "The strongest bonds set the cubic forces' share, which says little of a loosely held atom.", "The carriers' medians are weighted by the heat that each mode carries, and that of the free path needn't be the product of the other two. These medians follow whichever modes still carry the heat, so more scattering can raise them.", "Branches are counted from the lowest at each wavevector.", "The phonons' mesh has 405 wavevectors, and a listed mode's share of the heat is that of all its equivalent wavevectors together. The modes nearest Γ also stand for the longer waves that the mesh misses, so their shares, and those of the lowest frequencies, depend on the mesh. The four-phonon rates are sampled at random, so the lifetime and share of a mode that is scattered mostly that way can be far off.", "Tunnelling between branches is in the conductivity, and is left out of the shares of the heat and of the medians.", "An element's sites are numbered in the order in which the structure lists them.", "Wavevectors q are in the reciprocal axes of the conventional cell.", "The values leave out spin–orbit coupling.", "The remaining notes are on the crystal's structure and ground state.", "A real form can lie above another if it is made at high pressure or temperature. DFT can also misrank two forms, as r²SCAN puts rutile above anatase, and hcp Co above bcc.", "The gap in r²SCAN is typically 20 to 30% too narrow, by our tests."], "caution": "The crystal's structure or ground state is in some doubt; see the notes after the results.", "structure": {"cell": {"a": 5.462, "b": 7.677, "c": 5.388}, "sites": [["Na", "4c", 0.04, 0.25, 0.4912], ["Sb", "4a", 0, 0, 0], ["O", "4c", 0.4765, 0.25, 0.5882], ["O", "8d", 0.2052, 0.5454, 0.7027]], "relaxed_in": "r²SCAN", "starting_structure": "a measured one from the Crystallography Open Database"}, "values": {"conductivity_W_per_m_K": 4.2, "conductivity_by_axis_W_per_m_K": {"a": 4.0, "b": 4.1, "c": 4.5}, "isotopically_pure_conductivity_W_per_m_K": 4.2, "conductivity_in_100_nm_grains_W_per_m_K": 3.6, "conductivity_by_axis_within_one_100_nm_grain_W_per_m_K": {"a": 3.5, "b": 3.5, "c": 3.7}, "frequency_below_which_heat_is_carried_in_100_nm_grains_cm-1": {"50%": 100, "90%": 362}, "percent_of_heat_by_the_lowest_three_branches_in_100_nm_grains": 64, "lattice_thermal_diffusivity_mm2_per_s": 1.2, "isochoric_heat_capacity_MJ_per_m3_K": 3.4, "heat_carriers": {"median_free_path_nm": 12, "median_speed_km_per_s": 3.6, "median_lifetime_ps": 3.2, "percent_of_heat_capacity_that_carries_half_the_heat": 1.0}, "frequency_below_which_heat_is_carried_cm-1": {"50%": 89, "90%": 319}, "percent_of_heat_by_frequency_cm-1": {"0 to 100": 58, "100 to 200": 23, "200 to 300": 8, "300 to 400": 3, "400 to 500": 1, "500 to 600": 0, "600 to 700": 5}, "percent_of_heat_by_branch": {"1": 28, "2": 21, "3": 21, "4": 4, "5": 2, "6": 0, "7 to 60": 24}, "modes_that_carry_the_most_heat": [{"branch": 3, "at": "q = (0, 0, 1/9)", "equivalent_wavevectors": 2, "frequency_cm-1": 47, "speed_km_per_s": 6.7, "lifetime_ps": 13, "percent_of_heat": 2.6}, {"branch": 1, "at": "q = (0, 0, 1/9)", "equivalent_wavevectors": 2, "frequency_cm-1": 27, "speed_km_per_s": 3.9, "lifetime_ps": 34, "percent_of_heat": 2.3}, {"branch": 3, "at": "q = (1/9, 1/5, 1/9)", "equivalent_wavevectors": 8, "frequency_cm-1": 89, "speed_km_per_s": 6.3, "lifetime_ps": 3.5, "percent_of_heat": 2.2}, {"branch": 1, "at": "q = (0, 1/5, 0)", "equivalent_wavevectors": 2, "frequency_cm-1": 34, "speed_km_per_s": 3.8, "lifetime_ps": 25, "percent_of_heat": 2.1}, {"branch": 3, "at": "q = (1/9, 1/5, 0)", "equivalent_wavevectors": 4, "frequency_cm-1": 78, "speed_km_per_s": 6.7, "lifetime_ps": 5.1, "percent_of_heat": 2.1}, {"branch": 1, "at": "q = (1/9, 1/5, 1/9)", "equivalent_wavevectors": 8, "frequency_cm-1": 50, "speed_km_per_s": 3.7, "lifetime_ps": 9.6, "percent_of_heat": 2.1}, {"branch": 3, "at": "q = (1/9, 0, 0)", "equivalent_wavevectors": 2, "frequency_cm-1": 49, "speed_km_per_s": 7.0, "lifetime_ps": 9.6, "percent_of_heat": 2.0}, {"branch": 1, "at": "q = (1/9, 0, 1/9)", "equivalent_wavevectors": 4, "frequency_cm-1": 36, "speed_km_per_s": 3.6, "lifetime_ps": 19, "percent_of_heat": 1.9}], "heat_capacity_weighted_anharmonic_linewidth_percent_of_frequency": 4.0, "cubic_forces_at_classical_thermal_displacements_percent_of_harmonic": 21, "four_phonon_percent_of_heat_carrying_phonons_scattering": 19, "tunnelling_percent_of_conductivity": 19}, "ground_state": {"method": "r²SCAN", "program": "dft", "energy_above_hull_meV_per_atom": 49, "magnetic_order": "none"}, "notes_on_the_results": {"notes": ["The conductivity would be 25% higher without four-phonon scattering, and unchanged in the relaxation-time approximation.", "Our own correction for the longest sound waves, which phono3py's mesh samples poorly, gives 10% of the conductivity.", "The grains' walls are taken to scatter every phonon. The conductivity in grains includes 0.80 W/(m K) of tunnelling, which was calculated again with the walls' scattering added to the modes' widths. The values by axis within one grain include tunnelling.", "Tunnelling isn't calculated again for the mean values without four-phonon scattering and with one isotope of each element, but is held at 0.79 W/(m K).", "By the fitted force constants, the lowest optical mode at Γ is 110 cm⁻¹, moving the atoms mostly along c, with 70% of its kinetic energy on Sb and 25% on O (24% on O2); and the lowest mode of the waves that double the cell, at q = (0, 1/2, 0), is 78 cm⁻¹, moving the atoms mostly along c, with 67% of its kinetic energy on Sb and 24% on O (19% on O2). A mode can be low because its atoms are heavy, so these shares needn't show which atom is held most loosely.", "A separate calculation of its harmonic spectrum, by frozen waves, found no imaginary mode at its own wavevectors.", "The remaining notes are on the crystal's structure and ground state.", "The crystal lies 49 meV per atom above another structure of this formula, a measured one (COD 9005220) in space group R-3."]}, "run_times": {"this_property": ["Drawing of randomly displaced supercells: 3 s on 4 vCPUs (AMD EPYC).", "r²SCAN single point, 70 runs: from 5 s (80 atoms, 4 k-points) to 29 s (80 atoms, 2×2×2 k-mesh) on 16 vCPUs, summing to 18 min.", "r²SCAN single point, 4 runs (60 atoms, 6 k-points): 22 to 26 s each on 4 vCPUs (Intel Xeon), summing to 96 s.", "r²SCAN DFPT permittivity and Born charges with their ground state (20 atoms, 72 k-points, further k-points of its own for the field's response): 48 s on 4 vCPUs (Intel Xeon 6975P-C).", "phono3py and FourPhonon, phonon Boltzmann transport with three-phonon scattering and randomly sampled four-phonon processes, after a fit of force constants to given forces (20 atoms, 405 three-phonon q-points): 4.4 min on 16 vCPUs (AMD EPYC).", "Together these used 6.1 vCPU-hours."]}}